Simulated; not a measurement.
{"formula": "La3PrZr4O14", "space_group": "R-3m", "property": "effective masses", "method": {"name": "r²SCAN without spin–orbit coupling or phonons, as the bare bands' conductivity masses, averaged over each edge's carriers at 300 K", "program": "Our DFT code and BoltzTraP2 26.3.1", "known_error": "We have no test with 4f electrons in the core, and in our tests against HSE06 with spin–orbit coupling, r²SCAN's mean masses were 8% off for the electrons of 12 semiconductors and 13% off for the holes of nine, which were mostly too light."}, "notes": ["A carrier's mass is the harmonic mean over directions.", "The distance to the next band is the least at one k-point, among the states within 0.1 eV of the edge.", "Real 4f levels, which are left out, can lie within the gap, and then take the place of a band edge.", "Coordinates of k are in the reciprocal axes of the conventional cell.", "The remaining notes are on the crystal's structure and ground state.", "Pr is calculated as trivalent, with its 4f electrons held in the core, so their moment and levels are left out. Its PAW file is pslibrary's, regenerated with an added f projector that was set by agreement with VASP.", "Pr's filled 4f level can really lie above the anions' bands, and narrow the gap greatly.", "The gap in r²SCAN is usually too narrow, unless a real 4f level lies inside it."], "caution": "Some of these results are doubtful; see the notes after them.", "structure": {"cell": {"a": 7.633, "c": 18.729}, "sites": [["La", "9d", 0.5, 0, 0.5], ["Pr", "3a", 0, 0, 0], ["Zr", "3b", 0, 0, 0.5], ["Zr", "9e", 0.5, 0, 0], ["O", "6c", 0, 0, 0.1248], ["O", "18h", 0.1378, 0.8622, 0.4438], ["O", "18h", 0.1385, 0.8615, 0.6937]], "relaxed_in": "r²SCAN", "starting_structure": "a guess, made by putting other elements into another crystal's structure, and relaxing or resizing it with learned potentials"}, "values": {"electron_mass_mₑ": 1.2, "electron_masses_by_direction_mₑ": {"in the ab plane": 1.1, "along c": 1.3}, "electron_density_of_states_mass_mₑ": 1.1, "effective_density_of_conduction_states_at_300_K_per_cm3": 2.8e+19, "conduction_bottom_at": "Γ", "distance_to_the_next_conduction_band_eV": 0.54, "hole_mass_mₑ": 1.8, "hole_masses_by_direction_mₑ": {"in the ab plane": 1.9, "along c": 1.7}, "hole_density_of_states_mass_mₑ": 6.1, "effective_density_of_valence_states_at_300_K_per_cm3": 3.7e+20, "valence_top_at": "zone-boundary point k = (0, 0.5, 1)", "distance_to_the_next_valence_band_eV": 0.0}, "ground_state": {"method": "r²SCAN", "program": "our DFT code", "energy_above_hull_meV_per_atom": 0, "magnetic_order_without_4f_moments": "none"}, "notes_on_the_results": {"notes": ["The valence band comes within 0.02 eV of its top at Γ too.", "HSE06 puts a band edge in another valley, so the masses may differ from these."]}, "run_times": {"this_property": ["Our DFT code, r²SCAN single point with band energies, 5 runs (22 atoms, 3×3×3 k-mesh): from 4 s (bands at 32 k-points) to 73 s (bands at 320 k-points) on 16 vCPUs, summing to 2.3 min.", "BoltzTraP2, band interpolation and Boltzmann transport (22 atoms, 9 bands, 443 irreducible k-points): 7 s on 4 vCPUs (Intel Xeon).", "Together these used 38 vCPU-minutes."]}}